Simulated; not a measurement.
{"material": "amorphous As₃₀Te₅₆Se₁₄", "family": "selector and phase-change alloys", "design": {"base": "Te", "second": "As", "second_percent": 30, "third": "Se", "third_percent": 14, "fourth": null, "fourth_percent": 0}, "nominal_atomic_percent": {"As": 30.0, "Se": 14.0, "Te": 56.0}, "method": "A learned potential (a NEP) cooled 6 melts of about 100 atoms (starting temperature 1200 K) at 0.7 K/ps, under 0.3 GPa, and another, PET-MAD, annealed them. r²SCAN+rVV10 then relaxed each glass's atoms and volume at 0 K. The melts were cooled under a load, which was chosen to bring six trial glasses near their measured densities. So fast a quench leaves more disorder than a real glass has, and the composition may really crystallise or unmix. VASP then calculated the cells in r²SCAN+rVV10 at one k-point, without spin. A cell counts as relaxed if no force is over 0.15 eV/Å. A learned potential proposes how the ions follow a strain or a field, and directions in which it slides are pinned. That can leave one cell's modulus a fifth too high. The moduli are Voigt's averages, an upper bound. Neighbours are counted within 0.4 Å of the sum of their covalent radii but not across four-membered rings, and their means are over the atoms. The mean bond length averages each kind of bond's median. The formation energy is from the elements' crystals and molecules, whose runs had their own cutoff and k-meshes, with no correction. The electrons' responses are plain r²SCAN's. The spectrum is of independent electrons on a finer mesh, with the empty bands raised by HSE06's shift. Tauc's line is fitted where α is 100,000 to 400,000 per cm. The index is at 1550 nm, from that spectrum alone. The index leaves out the defects' absorption, below the Tauc gap or under 0.25 eV in r²SCAN. A nearly gapless cell's index can be a fifth from the others'.", "check_against_measurements": {"summary": "Against measurements on chalcogenide films and glasses, this method's mean error, and its root-mean-square error in a change, were: density 3% low and 4% (32 cases, and 1 with no value); Young's modulus 14% low and 20% (32 cases); index 7% high and 11% (18 cases); dielectric constant κ 4% high and 24% (8 cases, and 2 with no value); Tauc gap 22% low and 29% (27 cases). Over amorphous materials of all sorts, they were 1% high and 2% for 50 bond lengths, and 1% high and 13% for 53 coordination numbers. Between like materials the Tauc gap did no better than predicting no change. There were too few cases to judge dielectric constant κ. No formation energy or thermal conductivity was compared.", "properties": {"density": {"bar": "met", "least_change_taken_as_resolved": "10%"}, "Young's modulus": {"bar": "missed, with an error in a change of 20%, against a bar of 13% and 44% for predicting no change", "least_change_taken_as_resolved": "22%"}, "refractive index": {"bar": "missed, with an error in a change of 11%, against a bar of 3.5% and 22% for predicting no change", "least_change_taken_as_resolved": "13%"}, "mean bond length": {"bar": "missed, with an error in a change of 2.7% among films, against a bar of 2% and 22% for predicting no change", "least_change_taken_as_resolved": "4%"}, "mean coordination number": {"bar": "missed, with an error in a change of 13% (15% among films), against a bar of 10% and 69% for predicting no change", "least_change_taken_as_resolved": "17%"}}, "failed": {"Tauc gap, between like materials": "an error in a change of 29%, against a bar of 9% and 24% for predicting no change"}}, "remarks": ["Tauc's line is fitted to the cells' mean r²SCAN spectrum of independent electrons, raised by that much, where α is 100,000 to 400,000 cm⁻¹."], "density_g_per_cm3": {"mean": 5.319, "standard_error": 0.026, "cells": 6}, "youngs_modulus_gpa": {"mean": 18.423, "standard_error": 0.989, "cells": 6}, "refractive_index": {"mean": 4.381, "standard_error": 0.108, "cells": 4}, "tauc_gap_ev": {"mean": 0.651, "standard_error": 0.085, "cells": 4}, "mean_coordination": {"mean": 2.4, "standard_error": 0.027, "cells": 6}, "mean_bond_length_angstrom": {"mean": 2.651, "standard_error": 0.005, "cells": 6}, "formation_energy_ev_per_atom": {"mean": 0.087, "standard_error": 0.002, "cells": 6}, "reuss_lower_bound_on_youngs_modulus_gpa": 16.313, "neighbours": {"As": {"As": {"number": 0.711, "median_distance_angstrom": 2.509}, "Se": {"number": 0.806, "median_distance_angstrom": 2.424}, "Te": {"number": 1.489, "median_distance_angstrom": 2.654}}, "Se": {"As": {"number": 1.726, "median_distance_angstrom": 2.424}, "Te": {"number": 0.25, "median_distance_angstrom": 2.606}}, "Te": {"As": {"number": 0.798, "median_distance_angstrom": 2.654}, "Se": {"number": 0.062, "median_distance_angstrom": 2.606}, "Te": {"number": 1.321, "median_distance_angstrom": 2.841}}}, "spectrum": {"note": "Near and below the gap it includes the defect states that so fast a quench leaves.", "photon_energy_ev": [0.2, 0.7, 1.2, 1.7, 2.2, 2.7, 3.2, 3.7], "epsilon_2": [0.0, 4.63, 7.764, 13.161, 16.228, 16.766, 15.102, 12.609]}, "notes_on_the_results": {"remarks": ["Cell 1 gave no response to a field. Its gap in r²SCAN is under 0.25 eV, which is too narrow for a finite field.", "Cell 2 gave no response to a field. Its gap in r²SCAN is under 0.25 eV, which is too narrow for a finite field.", "Cell 3 gave no response to a field. The electrons didn't reach self-consistency.", "Cell 4 gave no response to a field. Its gap in r²SCAN is under 0.25 eV, which is too narrow for a finite field.", "HSE06's highest filled and lowest empty levels at Γ, which may be a defect's, lie 0.45, 0.39, 0.99, 0.29 eV apart in the cells. It puts the six levels on each side of the gap 0.32 eV further apart, on average, than r²SCAN does.", "The cells' own indices are 4.148, 4.610, 4.252, 4.509, and those cells' mean density is 5.332 g/cm³.", "These cells' mean spectrum absorbs at the index's wavelength (α is about 30,000 cm⁻¹), so that figure is the real part."]}, "run_times": ["melt and quench on a learned NEP in LAMMPS, and an anneal on PET-MAD-S 1.6, 6 runs (100 atoms): 722 to 1,106 s each on 4 vCPUs (AMD EPYC, Intel Xeon).", "r²SCAN+rVV10 relaxation in VASP, 6 runs (100 atoms): 1,091 to 2,150 s each on 16 vCPUs (AMD EPYC, Intel Xeon).", "a step, with no result, 4 runs: 64 to 8,920 s each on 16 vCPUs (AMD EPYC, Intel Xeon).", "r²SCAN+rVV10 elastic constants in VASP, 6 runs (100 atoms): 858 to 1,931 s each on 16 vCPUs (AMD EPYC, Intel Xeon).", "HSE06 levels in VASP, 4 runs (100 atoms): 235 to 1,414 s each on 16 vCPUs (AMD EPYC, Intel Xeon).", "r²SCAN optical spectrum in VASP, 4 runs (100 atoms): 419 to 938 s each on 16 vCPUs (AMD EPYC, Intel Xeon)."]}